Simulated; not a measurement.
{"formula": "ThMgPd2Ge2", "space_group": "P-3m1", "property": "plasma frequency and Fermi velocity", "method": {"name": "r²SCAN", "program": "The DFT code and BoltzTraP2 26.3.1", "known_error": "In our tests on 28 metals, its plasma frequencies missed the measured ones by 13% in the median and were mostly too high, most of all in the magnets Fe and FeSn, at 1.7 and 2.6 times the measured."}, "notes": ["BoltzTraP2 interpolated the bands from 238 irreducible k-points. The sums over the Fermi surface are at 300 K, without spin–orbit coupling. The plasma frequency is Drude's, unscreened. All electrons are taken to have one mean free path λ, which isn't calculated. Correlations that make electrons heavier are left out."], "values": {"plasma_frequency_eV": 4.76, "rms_fermi_velocity_1e5_m_per_s": 5.64, "resistivity_times_mean_free_path_1e-16_ohm_m2": 13.3, "lowest_plasma_frequency_eV": 4.75, "highest_plasma_frequency_eV": 4.76, "resistivity_times_mean_free_path_along_best_axis_1e-16_ohm_m2": 13.3, "resistivity_times_mean_free_path_along_worst_axis_1e-16_ohm_m2": 13.3}, "structure": {"cell": {"a": 4.337, "c": 6.96}, "sites": [["Th", "1a", 0, 0, 0], ["Mg", "1b", 0, 0, 0.5], ["Pd", "2d", "1/3", "2/3", 0.3242], ["Ge", "2d", "1/3", "2/3", 0.7301]], "relaxed_in": "r²SCAN", "starting_structure": "a calculated one from the Alexandria database"}, "ground_state": {"method": "r²SCAN", "program": "dft", "energy_above_hull_meV_per_atom": 0, "magnetic_order": "none"}, "notes_on_the_results": {"notes": ["The plasma frequency is 4.76 eV in the ab plane and 4.75 along c, with a root mean square of 4.76. On their own k-mesh, these sums have 0.52 states per eV and atom at the Fermi level."]}, "run_times": {"this_property": ["r²SCAN single point with band energies, 2 runs (6 atoms, 450 k-points): 6 s (bands at 82 k-points) and 9 s (bands at 238 k-points) on 4 vCPUs (AMD EPYC).", "r²SCAN single point with band energies (6 atoms, 450 k-points, bands at 320 k-points): 10 s on 16 vCPUs (Intel Xeon).", "BoltzTraP2, band interpolation and Boltzmann transport, 2 runs (6 atoms, 5 bands): 5 s (82 irreducible k-points) and 6 s (238 irreducible k-points) on 4 vCPUs (Intel Xeon).", "Together these used 4.4 vCPU-minutes."]}}